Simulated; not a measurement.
{"formula": "ZrB2", "space_group": "P6/mmm", "property": "relaxed structure and ground state", "method": {"name": "LAK", "program": "VASP 6.6.1", "in_general": "The crystal is relaxed with density functional theory in VASP, a plane-wave PAW code, using LAK, a meta-GGA functional, with spin. DFT starts from a learned potential's guess (PET-MAD or PET-OMat) where that lies near the starting structure, and from the starting structure too where the guess goes far. A few collinear magnetic orders are tried wherever a moment survives, and the relaxation keeps the starting symmetry unless such an order lowers it. All this is at 0 K, for perfectly ordered crystals, without zero-point energy, spin–orbit coupling, a Hubbard U or long-range dispersion forces. VASP gives the energies, forces and stresses, and our own optimiser moves the atoms and the cell, with the stress corrected for the finite cutoff."}, "structure": {"cell": {"a": 3.184, "c": 3.576}, "sites": [["Zr", "1a", 0, 0, 0], ["B", "2d", "1/3", "2/3", 0.5]], "relaxed_in": "LAK", "starting_structure": "a measured one from the Crystallography Open Database", "before_relaxation": {"space_group": "P6/mmm", "cell": {"a": 3.165, "c": 3.52}, "sites": [["Zr", "1a", 0, 0, 0], ["B", "2d", "1/3", "2/3", 0.5]]}}, "values": {"volume_Å3_per_atom": 10.47, "density_g_per_cm3": 5.97, "formation_energy_eV_per_atom": -1.029, "band_gap_eV": 0.0, "magnetic_order": "none"}, "measured": ["Measured at an unlisted temperature: a = 3.165 Å and c = 3.520 Å (Inorganic Materials (USSR) 8, 669, 1972; COD 1510856). The relaxed volume is 2.8% larger."], "notes_on_the_results": {"notes": ["Relaxed ZrB₂: space group P6/mmm, 3 atoms in the primitive cell, 10.47 Å³ per atom, 5.97 g/cm³", "Neighbours: Zr has 12 B at 2.56 Å and 8 Zr (6 at 3.18 and 2 at 3.58 Å). B has 3 B at 1.84 Å and 6 Zr at 2.56 Å.", "Formation energy: −1.029 eV per atom, from hcp Zr (space group P6_3/mmc) and α-rhombohedral B (space group R-3m).", "Magnetism: no moments. No lower state came from starting with parallel spins.", "Band gap (LAK): none, so it is a metal. Its electrons could fill whole bands, but these overlap the next by at least 1.49 eV. The density of states at the Fermi level, averaged over about 0.1 eV, is 0.09 per eV per atom."]}, "run_times": {"this_calculation": ["VASP, LAK single point, 3 runs (3 atoms, light settings): from 19 s (900 k-points) to 35 s (900 k-points, spin-polarised) on 4 vCPUs (AMD EPYC), summing to 80 s.", "The learned potential PET-OMat, finite-difference Hessian to precondition DFT's relaxation, 2 runs (3 atoms): 11 to 12 s each on 4 vCPUs (AMD EPYC).", "VASP, LAK relaxation, 2 runs (3 atoms, 3 steps): 55 s (900 k-points) and 2.3 min (4,335 k-points) on 4 vCPUs (AMD EPYC).", "VASP, LAK single point with band energies (3 atoms, 1,584 k-points, bands at 288 k-points): 78 s on 4 vCPUs (AMD EPYC).", "Together these used 25 vCPU-minutes."]}}